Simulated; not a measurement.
{"formula": "K2CoI5", "space_group": "I4mm", "property": "magnetic ground state among collinear orders", "method": {"name": "r²SCAN+U+rVV10 (U = 2.3 eV on Co)", "program": "dft", "known_error": "On oxides and halides with a U in our tests, it told rightly whether a magnet has a net moment or is an antiferromagnet in 158 of 184, missed measured ordered moments by 0.3 μB on average, and gave an order to 10 of 11 that really have none. Its competing phases and elements may have used any of our builds. Put on one zero, their energies agreed within 0.13 meV per atom in nine of ten, but about one magnetic run in fifty ended in another state."}, "notes": ["The moments are spins alone, and a site's is that within a sphere whose radius is about 0.4 of its atom's shortest bond.", "A label such as I1 counts that element's sites, in the structure's order.", "The values with spin–orbit coupling rest on a further run, with no atom moved and the spins started along c. All the others leave it out.", "The polarisation is averaged over about 0.1 eV."], "caution": "Some of these results are doubtful; see the notes after them.", "structure": {"cell": {"a": 8.428, "c": 8.98}, "sites": [["K", "4b", 0, 0.5, 0], ["Co", "2a", 0, 0, 0.2017], ["I", "2a", 0, 0, 0.9037], ["I", "8c", 0.2215, 0.2215, 0.2521]], "relaxed_in": "r²SCAN+U+rVV10 (U = 2.3 eV on Co)", "starting_structure": "a guess, made by putting other elements into a known structure and scaling its cell"}, "values": {"magnetic_order": "ferromagnetic", "kind_of_order_is_decided_in_this_method": true, "net_moment_μB_per_formula_unit": 2.0, "magnetisation_T": 0.073, "site_moments_μB": {"Co": 2.41, "I1": -0.13, "I2": -0.04}, "spin_polarisation_at_fermi_level_percent": 97, "whole_band_gap_of_the_insulating_spin_eV": 1.93, "with_spin_orbit": {"sizes_of_spin_moments_μB": {"Co": 2.42}, "net_spin_moment_μB_per_formula_unit": 2.07}, "without_it_on_the_same_k_points": {"sizes_of_spin_moments_μB": {"Co": 2.42}, "net_spin_moment_μB_per_formula_unit": 2.0}, "list_of_orders": [{"order": "parallel spins", "energy_meV_per_magnetic_atom": 0}, {"order": "spins opposed in all of the Co–Co pairs at 7.46 Å", "energy_meV_per_magnetic_atom": 13.0}, {"order": "spins opposed in half of the Co–Co pairs at 7.46 Å", "energy_meV_per_magnetic_atom": 14.6}, {"order": "spins opposed in 3/4 of the Co–Co pairs at 7.46 Å", "energy_meV_per_magnetic_atom": 26}]}, "ground_state": {"method": "r²SCAN+U+rVV10", "program": "dft", "energy_above_hull_meV_per_atom": 114}, "notes_on_the_results": {"notes": ["By their coarse meshes of k-points, the list's energies can be several meV off.", "This is the lowest state found from eight collinear starts. The list's distances and energies, per Co, are from rougher runs with fewer k-points, on the structure relaxed from parallel spins. With the two compared states relaxed and with the full k-points, the best other state lies 12.3 meV per Co higher. The list leaves out the state without moments, which lies at +1248.", "The electrons with a U may settle in several states, and this is the lowest that a search found in this cell. The orbitals with a U have less symmetry than the starting structure, and the atoms were free to follow. A run that starts from free atoms' orbitals, with high parallel spins, ends instead in an insulator. That lies 37 meV per atom above the lowest state that a search of the orbitals finds, with both on a starting guess that a learned potential had relaxed and DFT hadn't.", "It is a half-metal, with its gap in the minority spin.", "The crystal comes out as a metal with its U, which suits insulators: a U favours moments, and an order of charges or orbitals that would open a gap can be missed.", "Spin–orbit coupling takes the ground state's density of states at the Fermi level from 0.11 to 0.14 per eV per atom."]}}